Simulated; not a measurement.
{"formula": "Na6MnBr8", "space_group": "Fm-3m", "property": "effective masses", "method": {"name": "r²SCAN+U+rVV10 without spin–orbit coupling or phonons, as the bare bands' conductivity masses, averaged over each edge's carriers at 300 K", "program": "The DFT code and BoltzTraP2 26.3.1", "known_error": "We have no test on magnets, whose masses depend strongly on the functional and the U."}, "notes": ["The distance to the next band is the least at one k-point, among the states within 0.1 eV of the edge.", "The masses are averaged over magnetic domains.", "The moments are held in their order, which a real crystal may have lost at 300 K. Another order, even of nearly the same energy, can halve or double a heavy mass.", "These masses can depend strongly on the U, and with the same U two codes differed by a quarter in one of our tests. Real carriers in such a crystal may hop as small polarons, which are left out.", "The remaining notes are on the crystal's structure and ground state.", "In our tests on five chlorides and bromides, the gap in r²SCAN with a U was up to 1.5 eV too narrow.", "r²SCAN+U+rVV10 can choose the wrong magnetic order, or give one to a crystal that really has none."], "structure": {"cell": {"a": 11.714}, "sites": [["Na", "24d", 0, 0.25, 0.25], ["Mn", "4a", 0, 0, 0], ["Br", "8c", 0.25, 0.25, 0.25], ["Br", "24e", 0.2329, 0, 0]], "relaxed_in": "r²SCAN+U+rVV10 (U = 1.7 eV on Mn)", "starting_structure": "a calculated one, made by putting other elements into a structure from the Materials Project or the Crystallography Open Database and relaxing it with the learned potential PET-OMat"}, "values": {"electron_mass_mₑ": 0.41, "electron_density_of_states_mass_mₑ": 0.38, "effective_density_of_conduction_states_at_300_K_per_cm3": 5.9e+18, "distance_to_the_next_conduction_band_of_its_spin_eV": 0.09, "hole_mass_mₑ": 2.6, "hole_density_of_states_mass_mₑ": 3.2, "effective_density_of_valence_states_at_300_K_per_cm3": 1.5e+20, "distance_to_the_next_valence_band_of_its_spin_eV": 0.08}, "ground_state": {"method": "r²SCAN+U+rVV10", "program": "dft", "energy_above_hull_meV_per_atom": 3, "magnetic_order": "antiferromagnetic"}, "notes_on_the_results": {"notes": ["The magnetic cell is twice as large as the crystal's primitive cell. That folds the bands, so the next band can be the same one, brought from another wavevector.", "The remaining notes are on the crystal's structure and ground state.", "The spins lie 8.3 Å or more apart and hardly couple, so they would be paramagnetic at all but the lowest temperatures."]}, "run_times": {"this_property": ["r²SCAN+U+rVV10 single point with band energies, 7 runs (30 atoms, 64 k-points, spin-polarised): from 22 s (bands at 15 k-points) to 2.5 min (bands at 68 k-points) on 16 vCPUs, summing to 9.3 min.", "BoltzTraP2, band interpolation and Boltzmann transport (30 atoms, 12 bands, 288 irreducible k-points): 6 s on 4 vCPUs (AMD EPYC).", "Together these used 2.5 vCPU-hours."]}}